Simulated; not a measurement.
{"formula": "Y2Al2GeSi", "space_group": "Amm2", "property": "relaxed structure and formation energy", "method": {"name": "r²SCAN", "program": "dft", "known_error": "On alloys and other crystals with few anions or none in our tests, it missed measured formation enthalpies by 0.05 eV per atom and volumes by 1.5% on average. Its competing phases and elements may have used one too. Put on one zero, their energies agreed within 0.13 meV per atom in nine of ten, but about one magnetic run in fifty ended in another state."}, "notes": ["A learned potential took the relaxation's first steps, and DFT finished it. No distortion of lower symmetry was looked for, except any that an order of spins or orbitals brings, so the crystal may be unstable against one.", "The hull is built from a list of measured and predicted phases of these elements, in the same method. Most of those were relaxed by a learned potential and then loosely by DFT, which in a few left the potential's cell as it was.", "In our tests the cohesive energies of 22 transition metals missed by 0.4 eV per atom on average, and a compound carries its elements' errors in proportion.", "The states at the Fermi level are averaged over about 0.1 eV.", "A label such as Y1 counts that element's sites, in the structure's order.", "The formation energy is relative to hcp Y (ferromagnetic in r²SCAN, unlike the real metal; the moments lower that metal by about 40 meV per Y atom), fcc Al, diamond Ge and diamond Si.", "Our list of phases has no other structure of this formula, so none was compared."], "values": {"formation_energy_eV_per_atom": -0.696, "energy_above_hull_meV_per_atom": 0, "cohesive_energy_eV_per_atom": 4.69, "band_gap_eV": 0.0, "states_at_fermi_level_per_eV_per_atom": 0.27, "unenhanced_sommerfeld_coefficient_mJ_per_K2_per_mol_of_atoms": 0.64, "density_g_per_cm3": 4.62, "volume_Å3_per_atom": 19.93, "magnetic_order": "none", "dimensions_of_bonding": 3, "is_polar": true, "nearest_neighbours_Å": {"Al–Si": 2.66, "Al–Ge": 2.71, "Y–Si": 2.93, "Y–Ge": 2.94}, "neighbours": {"Y1": "3 Ge (2 at 2.94 and 1 at 3.06 Å), 2 Si at 3.01 Å, 4 Al at 3.16 Å and 4 Y at 3.70 Å [2 more Al at 3.55 Å]", "Y2": "3 Si (2 at 2.93 and 1 at 3.06 Å), 2 Ge at 3.02 Å, 6 Al (4 at 3.18 and 2 at 3.47 Å) and 4 Y at 3.70 Å", "Al": "2 Si at 2.66 Å, 2 Ge at 2.71 Å, 2 Al at 2.82 and 2.91 Å and 6 Y at 3.16 to 3.55 Å", "Ge": "4 Al at 2.71 Å and 5 Y (2 at 2.94, 2 at 3.02 and 1 at 3.06 Å)", "Si": "4 Al at 2.66 Å and 5 Y (2 at 2.93, 2 at 3.01 and 1 at 3.06 Å)"}, "shortest_distances_of_other_pairs_Å": {"Ge–Si": 3.57}, "lowest_mixture_of_other_formulas": [{"formula": "YAlGe", "space_group": "Cmcm", "share_of_atoms": 0.5, "formation_energy_eV_per_atom": -0.724, "structure_is_from": "the Materials Project"}, {"formula": "YAlSi", "space_group": "Cmcm", "share_of_atoms": 0.5, "formation_energy_eV_per_atom": -0.667, "structure_is_from": "the Materials Project"}], "energy_above_that_mixture_meV_per_atom": 0}, "structure": {"cell": {"a": 5.732, "b": 4.012, "c": 10.401}, "sites": [["Y", "2a", 0, 0, 0], ["Y", "2b", 0.5, 0, 0.3841], ["Al", "4c", 0.2536, 0, 0.6888], ["Ge", "2a", 0, 0, 0.2939], ["Si", "2b", 0.5, 0, 0.0899]], "relaxed_in": "r²SCAN", "before_relaxation": {"source": "a calculated one from the Open Quantum Materials Database", "space_group": "Amm2", "cell": {"a": 5.754, "b": 4.032, "c": 10.375}, "sites": [["Y", "2a", 0, 0, 0], ["Y", "2b", 0.5, 0, 0.3872], ["Al", "4c", 0.2542, 0, 0.6899], ["Ge", "2a", 0, 0, 0.294], ["Si", "2b", 0.5, 0, 0.092]]}}, "notes_on_the_results": {"notes": ["No lower state came from starting with parallel spins.", "Its electrons could fill whole bands, but these overlap the next by at least 1.69 eV."]}, "run_times": {"relaxation_and_ground_state": ["The learned potential PET-MAD, first guess at the structure, which DFT may not use (6 atoms): 9 s on 4 vCPUs (Intel Xeon).", "r²SCAN single point, 5 runs (6 atoms): from 8 s (80 k-points, spin-polarised) to 21 s (768 k-points) on 4 vCPUs (AMD EPYC), summing to 67 s.", "r²SCAN relaxation (6 atoms, 320 k-points, 5 steps): 22 s on 4 vCPUs (AMD EPYC).", "r²SCAN single point with band energies (6 atoms, 384 k-points, bands at 330 k-points): 12 s on 16 vCPUs (AMD EPYC).", "Together these used 9.7 vCPU-minutes."]}}